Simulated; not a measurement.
{"series": "on β-Si₃N₄(0001) with 6.0 NH₂ and 6.0 NH per nm²: first a precursor of Si binds at N–H and loses Cl as HCl; and in this step the radical N takes a hydrogen from the grafted group's central atom", "what_changes": "the rest of the precursor", "about": "These values are gathered from the members' own records, and the series may have further members that aren't given here. A pair of members is compared in the methods that have both. The methods disagree on it if two put it in opposite orders, each by more than any stated margin, and it's otherwise too close to tell if one is within that margin. Signs are counted likewise. A percentage is null where the mean size is within the margin. Agreement between methods doesn't show that they're right.", "quantities": [{"quantity": "the barrier from the lowest earlier minimum on the surface to the saddle, in eV", "methods_and_checks": ["Plane-wave PAW DFT on slabs in VASP 6.6.1, with no zero-point terms. A learned potential proposed the structures, r²SCAN+rVV10 converged them, and any other method is a single point on those. This sort of step hasn't been checked against measurements. Where 17 of our saddles' energies from the gas were set against experiments, mostly for small molecules on silicon and metals, r²SCAN+rVV10 was off by 0.38 eV on average (70% of their mean size), and too low in 16. On the same structures the error was 0.30 eV (55%) in rev-vdW-DF2, 0.28 eV (51%) in RPBE. These checks, and any counts of repeated searches, are from calculations in our DFT code, another code. On our DFT code's structures for 81 cases, VASP's barriers and energies differed from that code's by a mean 0.016 eV in r²SCAN+rVV10 (1.4% of their mean size), by 0.009 eV or less in HSE06-D3(BJ) and RPBE (under 1%), and by 0.031 eV in rev-vdW-DF2 (3%). In the 38 quickest of 64 cases that were repeated whole, r²SCAN+rVV10's values differed by a median 0.013 eV (1%). But three of those searches ended with another path or site, and had values up to fourfold, or 1.5 eV, apart. RPBE has no dispersion term, so can put a state that dispersion binds, as it does a large adsorbed molecule, far too high. The methods' agreement is therefore also counted without it. A value “on a cluster” is a hybrid's on the slab, corrected to the named method on a cluster that is cut from it, and so isn't independent of that hybrid's."], "members": [{"member": "SiHCl₃", "note": "Its radical was aimed by rule, with no wider search.", "r²SCAN+rVV10": 0.41, "HSE06-D3(BJ)": 0.49, "rev-vdW-DF2": 0.26, "RPBE": 0.29}, {"member": "SiH₂Cl₂", "note": "Its radical was aimed by rule, with no wider search.", "r²SCAN+rVV10": 0.42, "HSE06-D3(BJ)": 0.49, "rev-vdW-DF2": 0.28, "RPBE": 0.31}], "agreement": {"margin": 0.03, "all methods but RPBE": {"on_each_member's_sign": {"agree": 2, "disagree": 0}, "on_each_pair's_order": {"agree": 0, "disagree": 0, "too_close_to_tell": 1}}, "all methods": {"on_each_member's_sign": {"agree": 2, "disagree": 0}, "on_each_pair's_order": {"agree": 0, "disagree": 0, "too_close_to_tell": 1}}, "HSE06-D3(BJ) against r²SCAN+rVV10": {"on_each_member's_sign": {"agree": 2, "disagree": 0}, "on_each_pair's_order": {"agree": 0, "disagree": 0, "too_close_to_tell": 1}, "mean_difference": 0.075, "mean_absolute_difference_as_percent_of_the_mean_size": 18.1, "mean_absolute_difference_in_changes_between_members_as_percent_of_their_mean_size": null}, "rev-vdW-DF2 against r²SCAN+rVV10": {"on_each_member's_sign": {"agree": 2, "disagree": 0}, "on_each_pair's_order": {"agree": 0, "disagree": 0, "too_close_to_tell": 1}, "mean_difference": -0.145, "mean_absolute_difference_as_percent_of_the_mean_size": 34.9, "mean_absolute_difference_in_changes_between_members_as_percent_of_their_mean_size": null}, "RPBE against r²SCAN+rVV10": {"on_each_member's_sign": {"agree": 2, "disagree": 0}, "on_each_pair's_order": {"agree": 0, "disagree": 0, "too_close_to_tell": 1}, "mean_difference": -0.115, "mean_absolute_difference_as_percent_of_the_mean_size": 27.7, "mean_absolute_difference_in_changes_between_members_as_percent_of_their_mean_size": null}}}, {"quantity": "the largest rise on the whole way from the reactants to the products, any desorption included, in eV", "methods_and_checks": ["Plane-wave PAW DFT on slabs in VASP 6.6.1, with no zero-point terms. A learned potential proposed the structures, r²SCAN+rVV10 converged them, and any other method is a single point on those. This sort of step hasn't been checked against measurements. Where 17 of our saddles' energies from the gas were set against experiments, mostly for small molecules on silicon and metals, r²SCAN+rVV10 was off by 0.38 eV on average (70% of their mean size), and too low in 16. On the same structures the error was 0.30 eV (55%) in rev-vdW-DF2, 0.28 eV (51%) in RPBE. These checks, and any counts of repeated searches, are from calculations in our DFT code, another code. On our DFT code's structures for 81 cases, VASP's barriers and energies differed from that code's by a mean 0.016 eV in r²SCAN+rVV10 (1.4% of their mean size), by 0.009 eV or less in HSE06-D3(BJ) and RPBE (under 1%), and by 0.031 eV in rev-vdW-DF2 (3%). In the 38 quickest of 64 cases that were repeated whole, r²SCAN+rVV10's values differed by a median 0.013 eV (1%). But three of those searches ended with another path or site, and had values up to fourfold, or 1.5 eV, apart. RPBE has no dispersion term, so can put a state that dispersion binds, as it does a large adsorbed molecule, far too high. The methods' agreement is therefore also counted without it. A value “on a cluster” is a hybrid's on the slab, corrected to the named method on a cluster that is cut from it, and so isn't independent of that hybrid's."], "members": [{"member": "SiHCl₃", "note": "Its radical was aimed by rule, with no wider search.", "r²SCAN+rVV10": 0.43, "HSE06-D3(BJ)": 0.49, "rev-vdW-DF2": 0.31, "RPBE": 0.32}, {"member": "SiH₂Cl₂", "note": "Its radical was aimed by rule, with no wider search.", "r²SCAN+rVV10": 0.44, "HSE06-D3(BJ)": 0.49, "rev-vdW-DF2": 0.34, "RPBE": 0.34}], "agreement": {"margin": 0.03, "all methods but RPBE": {"on_each_member's_sign": {"agree": 2, "disagree": 0}, "on_each_pair's_order": {"agree": 0, "disagree": 0, "too_close_to_tell": 1}}, "all methods": {"on_each_member's_sign": {"agree": 2, "disagree": 0}, "on_each_pair's_order": {"agree": 0, "disagree": 0, "too_close_to_tell": 1}}, "HSE06-D3(BJ) against r²SCAN+rVV10": {"on_each_member's_sign": {"agree": 2, "disagree": 0}, "on_each_pair's_order": {"agree": 0, "disagree": 0, "too_close_to_tell": 1}, "mean_difference": 0.055, "mean_absolute_difference_as_percent_of_the_mean_size": 12.6, "mean_absolute_difference_in_changes_between_members_as_percent_of_their_mean_size": null}, "rev-vdW-DF2 against r²SCAN+rVV10": {"on_each_member's_sign": {"agree": 2, "disagree": 0}, "on_each_pair's_order": {"agree": 0, "disagree": 0, "too_close_to_tell": 1}, "mean_difference": -0.11, "mean_absolute_difference_as_percent_of_the_mean_size": 25.3, "mean_absolute_difference_in_changes_between_members_as_percent_of_their_mean_size": null}, "RPBE against r²SCAN+rVV10": {"on_each_member's_sign": {"agree": 2, "disagree": 0}, "on_each_pair's_order": {"agree": 0, "disagree": 0, "too_close_to_tell": 1}, "mean_difference": -0.105, "mean_absolute_difference_as_percent_of_the_mean_size": 24.1, "mean_absolute_difference_in_changes_between_members_as_percent_of_their_mean_size": null}}}, {"quantity": "the saddle's energy from the gas, in eV", "methods_and_checks": ["Plane-wave PAW DFT on slabs in VASP 6.6.1, with no zero-point terms. A learned potential proposed the structures, r²SCAN+rVV10 converged them, and any other method is a single point on those. This sort of step hasn't been checked against measurements. Where 17 of our saddles' energies from the gas were set against experiments, mostly for small molecules on silicon and metals, r²SCAN+rVV10 was off by 0.38 eV on average (70% of their mean size), and too low in 16. On the same structures the error was 0.30 eV (55%) in rev-vdW-DF2, 0.28 eV (51%) in RPBE. These checks, and any counts of repeated searches, are from calculations in our DFT code, another code. On our DFT code's structures for 81 cases, VASP's barriers and energies differed from that code's by a mean 0.016 eV in r²SCAN+rVV10 (1.4% of their mean size), by 0.009 eV or less in HSE06-D3(BJ) and RPBE (under 1%), and by 0.031 eV in rev-vdW-DF2 (3%). In the 38 quickest of 64 cases that were repeated whole, r²SCAN+rVV10's values differed by a median 0.013 eV (1%). But three of those searches ended with another path or site, and had values up to fourfold, or 1.5 eV, apart. RPBE has no dispersion term, so can put a state that dispersion binds, as it does a large adsorbed molecule, far too high. The methods' agreement is therefore also counted without it. A value “on a cluster” is a hybrid's on the slab, corrected to the named method on a cluster that is cut from it, and so isn't independent of that hybrid's."], "members": [{"member": "SiHCl₃", "note": "Its radical was aimed by rule, with no wider search.", "r²SCAN+rVV10": 0.3, "HSE06-D3(BJ)": 0.4, "rev-vdW-DF2": 0.13, "RPBE": 0.32}, {"member": "SiH₂Cl₂", "note": "Its radical was aimed by rule, with no wider search.", "r²SCAN+rVV10": 0.31, "HSE06-D3(BJ)": 0.41, "rev-vdW-DF2": 0.15, "RPBE": 0.34}], "agreement": {"margin": 0.03, "all methods but RPBE": {"on_each_member's_sign": {"agree": 2, "disagree": 0}, "on_each_pair's_order": {"agree": 0, "disagree": 0, "too_close_to_tell": 1}}, "all methods": {"on_each_member's_sign": {"agree": 2, "disagree": 0}, "on_each_pair's_order": {"agree": 0, "disagree": 0, "too_close_to_tell": 1}}, "HSE06-D3(BJ) against r²SCAN+rVV10": {"on_each_member's_sign": {"agree": 2, "disagree": 0}, "on_each_pair's_order": {"agree": 0, "disagree": 0, "too_close_to_tell": 1}, "mean_difference": 0.1, "mean_absolute_difference_as_percent_of_the_mean_size": 32.8, "mean_absolute_difference_in_changes_between_members_as_percent_of_their_mean_size": null}, "rev-vdW-DF2 against r²SCAN+rVV10": {"on_each_member's_sign": {"agree": 2, "disagree": 0}, "on_each_pair's_order": {"agree": 0, "disagree": 0, "too_close_to_tell": 1}, "mean_difference": -0.165, "mean_absolute_difference_as_percent_of_the_mean_size": 54.1, "mean_absolute_difference_in_changes_between_members_as_percent_of_their_mean_size": null}, "RPBE against r²SCAN+rVV10": {"on_each_member's_sign": {"agree": 2, "disagree": 0}, "on_each_pair's_order": {"agree": 0, "disagree": 0, "too_close_to_tell": 1}, "mean_difference": 0.025, "mean_absolute_difference_as_percent_of_the_mean_size": 8.2, "mean_absolute_difference_in_changes_between_members_as_percent_of_their_mean_size": null}}}, {"quantity": "the adsorption energy, in eV", "methods_and_checks": ["Plane-wave PAW DFT on slabs in VASP 6.6.1, with no zero-point terms. A learned potential proposed the structures, r²SCAN+rVV10 converged them, and any other method is a single point on those. This sort of step hasn't been checked against measurements. Where 17 of our saddles' energies from the gas were set against experiments, mostly for small molecules on silicon and metals, r²SCAN+rVV10 was off by 0.38 eV on average (70% of their mean size), and too low in 16. On the same structures the error was 0.30 eV (55%) in rev-vdW-DF2, 0.28 eV (51%) in RPBE. These checks, and any counts of repeated searches, are from calculations in our DFT code, another code. On our DFT code's structures for 81 cases, VASP's barriers and energies differed from that code's by a mean 0.016 eV in r²SCAN+rVV10 (1.4% of their mean size), by 0.009 eV or less in HSE06-D3(BJ) and RPBE (under 1%), and by 0.031 eV in rev-vdW-DF2 (3%). In the 38 quickest of 64 cases that were repeated whole, r²SCAN+rVV10's values differed by a median 0.013 eV (1%). But three of those searches ended with another path or site, and had values up to fourfold, or 1.5 eV, apart. RPBE has no dispersion term, so can put a state that dispersion binds, as it does a large adsorbed molecule, far too high. The methods' agreement is therefore also counted without it. A value “on a cluster” is a hybrid's on the slab, corrected to the named method on a cluster that is cut from it, and so isn't independent of that hybrid's."], "members": [{"member": "SiHCl₃", "note": "Its radical was aimed by rule, with no wider search.", "r²SCAN+rVV10": -0.11, "HSE06-D3(BJ)": -0.09, "rev-vdW-DF2": -0.14, "RPBE": 0.03}, {"member": "SiH₂Cl₂", "note": "Its radical was aimed by rule, with no wider search.", "r²SCAN+rVV10": -0.11, "HSE06-D3(BJ)": -0.09, "rev-vdW-DF2": -0.13, "RPBE": 0.03}], "agreement": {"margin": 0.03, "all methods but RPBE": {"on_each_member's_sign": {"agree": 2, "disagree": 0}, "on_each_pair's_order": {"agree": 0, "disagree": 0, "too_close_to_tell": 1}}, "all methods": {"on_each_member's_sign": {"agree": 0, "disagree": 0, "too_close_to_tell": 2}, "on_each_pair's_order": {"agree": 0, "disagree": 0, "too_close_to_tell": 1}}, "HSE06-D3(BJ) against r²SCAN+rVV10": {"on_each_member's_sign": {"agree": 2, "disagree": 0}, "on_each_pair's_order": {"agree": 0, "disagree": 0, "too_close_to_tell": 1}, "mean_difference": 0.02, "mean_absolute_difference_as_percent_of_the_mean_size": 18.2, "mean_absolute_difference_in_changes_between_members_as_percent_of_their_mean_size": null}, "rev-vdW-DF2 against r²SCAN+rVV10": {"on_each_member's_sign": {"agree": 2, "disagree": 0}, "on_each_pair's_order": {"agree": 0, "disagree": 0, "too_close_to_tell": 1}, "mean_difference": -0.025, "mean_absolute_difference_as_percent_of_the_mean_size": 22.7, "mean_absolute_difference_in_changes_between_members_as_percent_of_their_mean_size": null}, "RPBE against r²SCAN+rVV10": {"on_each_member's_sign": {"agree": 0, "disagree": 0, "too_close_to_tell": 2}, "on_each_pair's_order": {"agree": 0, "disagree": 0, "too_close_to_tell": 1}, "mean_difference": 0.14, "mean_absolute_difference_as_percent_of_the_mean_size": 127.3, "mean_absolute_difference_in_changes_between_members_as_percent_of_their_mean_size": null}}}, {"quantity": "the reaction energy, in eV", "methods_and_checks": ["Plane-wave PAW DFT on slabs in VASP 6.6.1, with no zero-point terms. A learned potential proposed the structures, r²SCAN+rVV10 converged them, and any other method is a single point on those. This sort of step hasn't been checked against measurements. Where 17 of our saddles' energies from the gas were set against experiments, mostly for small molecules on silicon and metals, r²SCAN+rVV10 was off by 0.38 eV on average (70% of their mean size), and too low in 16. On the same structures the error was 0.30 eV (55%) in rev-vdW-DF2, 0.28 eV (51%) in RPBE. These checks, and any counts of repeated searches, are from calculations in our DFT code, another code. On our DFT code's structures for 81 cases, VASP's barriers and energies differed from that code's by a mean 0.016 eV in r²SCAN+rVV10 (1.4% of their mean size), by 0.009 eV or less in HSE06-D3(BJ) and RPBE (under 1%), and by 0.031 eV in rev-vdW-DF2 (3%). In the 38 quickest of 64 cases that were repeated whole, r²SCAN+rVV10's values differed by a median 0.013 eV (1%). But three of those searches ended with another path or site, and had values up to fourfold, or 1.5 eV, apart. RPBE has no dispersion term, so can put a state that dispersion binds, as it does a large adsorbed molecule, far too high. The methods' agreement is therefore also counted without it. A value “on a cluster” is a hybrid's on the slab, corrected to the named method on a cluster that is cut from it, and so isn't independent of that hybrid's."], "members": [{"member": "SiHCl₃", "note": "Its radical was aimed by rule, with no wider search.", "r²SCAN+rVV10": 0.31, "HSE06-D3(BJ)": 0.25, "rev-vdW-DF2": 0.17, "RPBE": 0.01}, {"member": "SiH₂Cl₂", "note": "Its radical was aimed by rule, with no wider search.", "r²SCAN+rVV10": 0.33, "HSE06-D3(BJ)": 0.26, "rev-vdW-DF2": 0.21, "RPBE": 0.04}], "agreement": {"margin": 0.03, "all methods but RPBE": {"on_each_member's_sign": {"agree": 2, "disagree": 0}, "on_each_pair's_order": {"agree": 0, "disagree": 0, "too_close_to_tell": 1}}, "all methods": {"on_each_member's_sign": {"agree": 1, "disagree": 0, "too_close_to_tell": 1}, "on_each_pair's_order": {"agree": 0, "disagree": 0, "too_close_to_tell": 1}}, "HSE06-D3(BJ) against r²SCAN+rVV10": {"on_each_member's_sign": {"agree": 2, "disagree": 0}, "on_each_pair's_order": {"agree": 0, "disagree": 0, "too_close_to_tell": 1}, "mean_difference": -0.065, "mean_absolute_difference_as_percent_of_the_mean_size": 20.3, "mean_absolute_difference_in_changes_between_members_as_percent_of_their_mean_size": null}, "rev-vdW-DF2 against r²SCAN+rVV10": {"on_each_member's_sign": {"agree": 2, "disagree": 0}, "on_each_pair's_order": {"agree": 0, "disagree": 0, "too_close_to_tell": 1}, "mean_difference": -0.13, "mean_absolute_difference_as_percent_of_the_mean_size": 40.6, "mean_absolute_difference_in_changes_between_members_as_percent_of_their_mean_size": null}, "RPBE against r²SCAN+rVV10": {"on_each_member's_sign": {"agree": 1, "disagree": 0, "too_close_to_tell": 1}, "on_each_pair's_order": {"agree": 0, "disagree": 0, "too_close_to_tell": 1}, "mean_difference": -0.295, "mean_absolute_difference_as_percent_of_the_mean_size": 92.2, "mean_absolute_difference_in_changes_between_members_as_percent_of_their_mean_size": null}}}]}